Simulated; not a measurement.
{"series": "C on the Si site of 4H-SiC in a stack of SiO₂ on the polar faces of 4H-SiC (model 3), by its depth at interface 1, the Si face, (0001), of 4H-SiC under SiO₂", "what_changes": "its depth, and with it the local bonds and strain, and the potential of any built-in field, which in a glass is an accident of this small cell", "about": "These values are gathered from the members' own records, and the series may have further members that aren't given here. A pair of members is compared in the methods that have both. The methods disagree on it if two put it in opposite orders, each by more than any stated margin, and it's otherwise too close to tell if one is within that margin. Signs are counted likewise. A percentage is null where the mean size is within the margin. Agreement between methods doesn't show that they're right.", "quantities": [{"quantity": "the formation energy of charge 0, in eV, with atoms exchanged with their elements", "methods_and_checks": ["Plane-wave PAW DFT, with waves that fade out about a cutoff of 510 eV and end at 561, the one k-point (¼, ¼, ¼) and 0.01 eV of Gaussian smearing. The meta-GGA r²SCAN and the screened hybrid HSE06 each relaxed all the atoms, at a fixed lattice. Each cell is a periodic stack of 200 to 350 atoms or so, and a charge's images are corrected for in a model of layered dielectrics. Each charge has the lowest form that a search found near that site with the charge kept at the defect. Where a level lies outside the stack's gap, one of its charges is only metastable, and may lie several eV over a form that gives its carrier to the bands. A layer's band edges are calculated apart, in the same functional on a k-mesh, and lined up by the potential at its inner atoms. They are the bulk material's, and lack a thin layer's confinement, though a monolayer's are those of the lone sheet. A crystal's have r²SCAN's shift from spin–orbit coupling, which nothing else has, and a glass's lie in the tails of its bands. Against 10 measured levels of dangling bonds at Si and SiC under SiO₂, HSE06 was 0.58 eV off on average (28% of the gap). That failed our check, as it did no better between like cases than predicting no change. On Si its +1/0 levels were on average 0.31 eV too low (28%), and its 0/−1 levels 0.13 eV too high (12%). On SiC those of a C adatom over a second-layer C, which may not be the measured centre, were 2.01 eV too high (62%). On the hollow site, which was tried afterwards, its +1/0 level was 0.43 eV too low (13%), and its 0/−1 level 0.92 eV too high (28%). Against 46 measured levels of main-group defects in bulk crystals, placed in the middle of such stacks' channels, HSE06 gave a value for 43, and was 0.13 eV off on average (7% of the gap). That missed our marks, but beat predicting no change between like cases. Against 24 measured levels of transition metals placed likewise, HSE06 was 0.18 eV off on average (13% of the gap). That passed our check. Against 9 measured levels in insulators, which are less surely assigned, HSE06 gave a value for 7, and was 0.54 eV off on average (8% of the insulator's calculated gap), mostly too low. That missed our marks, but beat predicting no change between like cases. Against 36 measured valence offsets at insulators, HSE06 was 0.73 eV off on average (36% of their size), mostly too low. That missed our marks, but beat predicting no change between like cases. HSE06's isotropic hyperfine couplings were a median of 22% from 9 measured ones. That missed our marks, but beat predicting no change between like cases."], "members": [{"member": "5.8 Å into the 4H-SiC from interface 1, the Si face, (0001), of 4H-SiC under SiO₂ (at Si114, which was bonded to four C)", "HSE06": 3.6, "HISS": 3.94, "r²SCAN": 3.67}, {"member": "3.2 Å into the 4H-SiC from interface 1, the Si face, (0001), of 4H-SiC under SiO₂ (at Si140, which was bonded to four C)", "HSE06": 4.16, "HISS": 4.52, "r²SCAN": 4.19}, {"member": "0.8 Å into the 4H-SiC from interface 1, the Si face, (0001), of 4H-SiC under SiO₂ (at Si168, which was bonded to three C and one O)", "note": "In HSE06's charge +2 the defect's rebonding has left Si194 short of a bond, about 5 Å away and 2.4 Å into the amorphous SiO₂ from interface 1, the Si face, (0001), of 4H-SiC under SiO₂. A carrier on such an atom counts as staying at the defect, but the place given and the model of the images don't follow it there. ", "HSE06": 5.28, "HISS": 5.69, "r²SCAN": 5.36}], "agreement": {"margin": 0.05, "all methods": {"on_each_member's_sign": {"agree": 3, "disagree": 0}, "on_each_pair's_order": {"agree": 3, "disagree": 0}}, "HISS against HSE06": {"on_each_member's_sign": {"agree": 3, "disagree": 0}, "on_each_pair's_order": {"agree": 3, "disagree": 0}, "mean_difference": 0.37, "mean_absolute_difference_as_percent_of_the_mean_size": 8.5, "mean_absolute_difference_in_changes_between_members_as_percent_of_their_mean_size": 4.2}, "r²SCAN against HSE06": {"on_each_member's_sign": {"agree": 3, "disagree": 0}, "on_each_pair's_order": {"agree": 3, "disagree": 0}, "mean_difference": 0.06, "mean_absolute_difference_as_percent_of_the_mean_size": 1.4, "mean_absolute_difference_in_changes_between_members_as_percent_of_their_mean_size": 3.0}}}, {"quantity": "the level +1/0, in eV over the valence edge of 4H-SiC", "methods_and_checks": ["Plane-wave PAW DFT, with waves that fade out about a cutoff of 510 eV and end at 561, the one k-point (¼, ¼, ¼) and 0.01 eV of Gaussian smearing. The meta-GGA r²SCAN and the screened hybrid HSE06 each relaxed all the atoms, at a fixed lattice. Each cell is a periodic stack of 200 to 350 atoms or so, and a charge's images are corrected for in a model of layered dielectrics. Each charge has the lowest form that a search found near that site with the charge kept at the defect. Where a level lies outside the stack's gap, one of its charges is only metastable, and may lie several eV over a form that gives its carrier to the bands. A layer's band edges are calculated apart, in the same functional on a k-mesh, and lined up by the potential at its inner atoms. They are the bulk material's, and lack a thin layer's confinement, though a monolayer's are those of the lone sheet. A crystal's have r²SCAN's shift from spin–orbit coupling, which nothing else has, and a glass's lie in the tails of its bands. Against 10 measured levels of dangling bonds at Si and SiC under SiO₂, HSE06 was 0.58 eV off on average (28% of the gap). That failed our check, as it did no better between like cases than predicting no change. On Si its +1/0 levels were on average 0.31 eV too low (28%), and its 0/−1 levels 0.13 eV too high (12%). On SiC those of a C adatom over a second-layer C, which may not be the measured centre, were 2.01 eV too high (62%). On the hollow site, which was tried afterwards, its +1/0 level was 0.43 eV too low (13%), and its 0/−1 level 0.92 eV too high (28%). Against 46 measured levels of main-group defects in bulk crystals, placed in the middle of such stacks' channels, HSE06 gave a value for 43, and was 0.13 eV off on average (7% of the gap). That missed our marks, but beat predicting no change between like cases. Against 24 measured levels of transition metals placed likewise, HSE06 was 0.18 eV off on average (13% of the gap). That passed our check. Against 9 measured levels in insulators, which are less surely assigned, HSE06 gave a value for 7, and was 0.54 eV off on average (8% of the insulator's calculated gap), mostly too low. That missed our marks, but beat predicting no change between like cases. Against 36 measured valence offsets at insulators, HSE06 was 0.73 eV off on average (36% of their size), mostly too low. That missed our marks, but beat predicting no change between like cases. HSE06's isotropic hyperfine couplings were a median of 22% from 9 measured ones. That missed our marks, but beat predicting no change between like cases."], "members": [{"member": "3.2 Å into the 4H-SiC from interface 1, the Si face, (0001), of 4H-SiC under SiO₂ (at Si140, which was bonded to four C)", "HSE06": 0.0, "HISS": 0.33, "TASK": -0.12, "r²SCAN": -0.18}, {"member": "0.8 Å into the 4H-SiC from interface 1, the Si face, (0001), of 4H-SiC under SiO₂ (at Si168, which was bonded to three C and one O)", "note": "In HSE06 these two charges are never the lowest together. In HSE06's charge +2 the defect's rebonding has left Si194 short of a bond, about 5 Å away and 2.4 Å into the amorphous SiO₂ from interface 1, the Si face, (0001), of 4H-SiC under SiO₂. A carrier on such an atom counts as staying at the defect, but the place given and the model of the images don't follow it there. ", "HSE06": -0.08, "HISS": 0.29, "TASK": -0.23, "r²SCAN": -0.3}], "agreement": {"margin": 0.05, "HISS against HSE06": {"on_each_member's_sign": {"agree": 0, "disagree": 1, "too_close_to_tell": 1}, "on_each_pair's_order": {"agree": 0, "disagree": 0, "too_close_to_tell": 1}, "mean_difference": 0.35, "mean_absolute_difference_as_percent_of_the_mean_size": null, "mean_absolute_difference_in_changes_between_members_as_percent_of_their_mean_size": 50.0}, "TASK against HSE06": {"on_each_member's_sign": {"agree": 1, "disagree": 0, "too_close_to_tell": 1}, "on_each_pair's_order": {"agree": 1, "disagree": 0}, "mean_difference": -0.135, "mean_absolute_difference_as_percent_of_the_mean_size": null, "mean_absolute_difference_in_changes_between_members_as_percent_of_their_mean_size": 37.5}, "r²SCAN against HSE06": {"on_each_member's_sign": {"agree": 1, "disagree": 0, "too_close_to_tell": 1}, "on_each_pair's_order": {"agree": 1, "disagree": 0}, "mean_difference": -0.2, "mean_absolute_difference_as_percent_of_the_mean_size": null, "mean_absolute_difference_in_changes_between_members_as_percent_of_their_mean_size": 50.0}}}, {"quantity": "the level 0/−1, in eV over the valence edge of 4H-SiC", "methods_and_checks": ["Plane-wave PAW DFT, with waves that fade out about a cutoff of 510 eV and end at 561, the one k-point (¼, ¼, ¼) and 0.01 eV of Gaussian smearing. The meta-GGA r²SCAN and the screened hybrid HSE06 each relaxed all the atoms, at a fixed lattice. Each cell is a periodic stack of 200 to 350 atoms or so, and a charge's images are corrected for in a model of layered dielectrics. Each charge has the lowest form that a search found near that site with the charge kept at the defect. Where a level lies outside the stack's gap, one of its charges is only metastable, and may lie several eV over a form that gives its carrier to the bands. A layer's band edges are calculated apart, in the same functional on a k-mesh, and lined up by the potential at its inner atoms. They are the bulk material's, and lack a thin layer's confinement, though a monolayer's are those of the lone sheet. A crystal's have r²SCAN's shift from spin–orbit coupling, which nothing else has, and a glass's lie in the tails of its bands. Against 10 measured levels of dangling bonds at Si and SiC under SiO₂, HSE06 was 0.58 eV off on average (28% of the gap). That failed our check, as it did no better between like cases than predicting no change. On Si its +1/0 levels were on average 0.31 eV too low (28%), and its 0/−1 levels 0.13 eV too high (12%). On SiC those of a C adatom over a second-layer C, which may not be the measured centre, were 2.01 eV too high (62%). On the hollow site, which was tried afterwards, its +1/0 level was 0.43 eV too low (13%), and its 0/−1 level 0.92 eV too high (28%). Against 46 measured levels of main-group defects in bulk crystals, placed in the middle of such stacks' channels, HSE06 gave a value for 43, and was 0.13 eV off on average (7% of the gap). That missed our marks, but beat predicting no change between like cases. Against 24 measured levels of transition metals placed likewise, HSE06 was 0.18 eV off on average (13% of the gap). That passed our check. Against 9 measured levels in insulators, which are less surely assigned, HSE06 gave a value for 7, and was 0.54 eV off on average (8% of the insulator's calculated gap), mostly too low. That missed our marks, but beat predicting no change between like cases. Against 36 measured valence offsets at insulators, HSE06 was 0.73 eV off on average (36% of their size), mostly too low. That missed our marks, but beat predicting no change between like cases. HSE06's isotropic hyperfine couplings were a median of 22% from 9 measured ones. That missed our marks, but beat predicting no change between like cases."], "members": [{"member": "3.2 Å into the 4H-SiC from interface 1, the Si face, (0001), of 4H-SiC under SiO₂ (at Si140, which was bonded to four C)", "HSE06": 2.95, "HISS": 3.28, "TASK": 2.46, "r²SCAN": 2.33}, {"member": "0.8 Å into the 4H-SiC from interface 1, the Si face, (0001), of 4H-SiC under SiO₂ (at Si168, which was bonded to three C and one O)", "note": "In HSE06's charge +2 the defect's rebonding has left Si194 short of a bond, about 5 Å away and 2.4 Å into the amorphous SiO₂ from interface 1, the Si face, (0001), of 4H-SiC under SiO₂. A carrier on such an atom counts as staying at the defect, but the place given and the model of the images don't follow it there. ", "HSE06": 2.38, "HISS": 2.85, "TASK": 1.54, "r²SCAN": 1.82}], "agreement": {"margin": 0.05, "HISS against HSE06": {"on_each_member's_sign": {"agree": 2, "disagree": 0}, "on_each_pair's_order": {"agree": 1, "disagree": 0}, "mean_difference": 0.4, "mean_absolute_difference_as_percent_of_the_mean_size": 15.0, "mean_absolute_difference_in_changes_between_members_as_percent_of_their_mean_size": 24.6}, "TASK against HSE06": {"on_each_member's_sign": {"agree": 2, "disagree": 0}, "on_each_pair's_order": {"agree": 1, "disagree": 0}, "mean_difference": -0.665, "mean_absolute_difference_as_percent_of_the_mean_size": 25.0, "mean_absolute_difference_in_changes_between_members_as_percent_of_their_mean_size": 61.4}, "r²SCAN against HSE06": {"on_each_member's_sign": {"agree": 2, "disagree": 0}, "on_each_pair's_order": {"agree": 1, "disagree": 0}, "mean_difference": -0.59, "mean_absolute_difference_as_percent_of_the_mean_size": 22.1, "mean_absolute_difference_in_changes_between_members_as_percent_of_their_mean_size": 10.5}}}, {"quantity": "the formation energy of charge +1, in eV, with atoms exchanged with their elements and the Fermi level at the valence edge of 4H-SiC", "methods_and_checks": ["Plane-wave PAW DFT, with waves that fade out about a cutoff of 510 eV and end at 561, the one k-point (¼, ¼, ¼) and 0.01 eV of Gaussian smearing. The meta-GGA r²SCAN and the screened hybrid HSE06 each relaxed all the atoms, at a fixed lattice. Each cell is a periodic stack of 200 to 350 atoms or so, and a charge's images are corrected for in a model of layered dielectrics. Each charge has the lowest form that a search found near that site with the charge kept at the defect. Where a level lies outside the stack's gap, one of its charges is only metastable, and may lie several eV over a form that gives its carrier to the bands. A layer's band edges are calculated apart, in the same functional on a k-mesh, and lined up by the potential at its inner atoms. They are the bulk material's, and lack a thin layer's confinement, though a monolayer's are those of the lone sheet. A crystal's have r²SCAN's shift from spin–orbit coupling, which nothing else has, and a glass's lie in the tails of its bands. Against 10 measured levels of dangling bonds at Si and SiC under SiO₂, HSE06 was 0.58 eV off on average (28% of the gap). That failed our check, as it did no better between like cases than predicting no change. On Si its +1/0 levels were on average 0.31 eV too low (28%), and its 0/−1 levels 0.13 eV too high (12%). On SiC those of a C adatom over a second-layer C, which may not be the measured centre, were 2.01 eV too high (62%). On the hollow site, which was tried afterwards, its +1/0 level was 0.43 eV too low (13%), and its 0/−1 level 0.92 eV too high (28%). Against 46 measured levels of main-group defects in bulk crystals, placed in the middle of such stacks' channels, HSE06 gave a value for 43, and was 0.13 eV off on average (7% of the gap). That missed our marks, but beat predicting no change between like cases. Against 24 measured levels of transition metals placed likewise, HSE06 was 0.18 eV off on average (13% of the gap). That passed our check. Against 9 measured levels in insulators, which are less surely assigned, HSE06 gave a value for 7, and was 0.54 eV off on average (8% of the insulator's calculated gap), mostly too low. That missed our marks, but beat predicting no change between like cases. Against 36 measured valence offsets at insulators, HSE06 was 0.73 eV off on average (36% of their size), mostly too low. That missed our marks, but beat predicting no change between like cases. HSE06's isotropic hyperfine couplings were a median of 22% from 9 measured ones. That missed our marks, but beat predicting no change between like cases."], "members": [{"member": "3.2 Å into the 4H-SiC from interface 1, the Si face, (0001), of 4H-SiC under SiO₂ (at Si140, which was bonded to four C)", "HSE06": 4.16, "HISS": 4.19, "r²SCAN": 4.36}, {"member": "0.8 Å into the 4H-SiC from interface 1, the Si face, (0001), of 4H-SiC under SiO₂ (at Si168, which was bonded to three C and one O)", "note": "In HSE06's charge +2 the defect's rebonding has left Si194 short of a bond, about 5 Å away and 2.4 Å into the amorphous SiO₂ from interface 1, the Si face, (0001), of 4H-SiC under SiO₂. A carrier on such an atom counts as staying at the defect, but the place given and the model of the images don't follow it there. ", "HSE06": 5.36, "HISS": 5.39, "r²SCAN": 5.66}], "agreement": {"margin": 0.05, "all methods": {"on_each_member's_sign": {"agree": 2, "disagree": 0}, "on_each_pair's_order": {"agree": 1, "disagree": 0}}, "HISS against HSE06": {"on_each_member's_sign": {"agree": 2, "disagree": 0}, "on_each_pair's_order": {"agree": 1, "disagree": 0}, "mean_difference": 0.03, "mean_absolute_difference_as_percent_of_the_mean_size": 0.6, "mean_absolute_difference_in_changes_between_members_as_percent_of_their_mean_size": 0.0}, "r²SCAN against HSE06": {"on_each_member's_sign": {"agree": 2, "disagree": 0}, "on_each_pair's_order": {"agree": 1, "disagree": 0}, "mean_difference": 0.25, "mean_absolute_difference_as_percent_of_the_mean_size": 5.3, "mean_absolute_difference_in_changes_between_members_as_percent_of_their_mean_size": 8.3}}}, {"quantity": "the formation energy of charge −1, in eV, with atoms exchanged with their elements and the Fermi level at the valence edge of 4H-SiC", "methods_and_checks": ["Plane-wave PAW DFT, with waves that fade out about a cutoff of 510 eV and end at 561, the one k-point (¼, ¼, ¼) and 0.01 eV of Gaussian smearing. The meta-GGA r²SCAN and the screened hybrid HSE06 each relaxed all the atoms, at a fixed lattice. Each cell is a periodic stack of 200 to 350 atoms or so, and a charge's images are corrected for in a model of layered dielectrics. Each charge has the lowest form that a search found near that site with the charge kept at the defect. Where a level lies outside the stack's gap, one of its charges is only metastable, and may lie several eV over a form that gives its carrier to the bands. A layer's band edges are calculated apart, in the same functional on a k-mesh, and lined up by the potential at its inner atoms. They are the bulk material's, and lack a thin layer's confinement, though a monolayer's are those of the lone sheet. A crystal's have r²SCAN's shift from spin–orbit coupling, which nothing else has, and a glass's lie in the tails of its bands. Against 10 measured levels of dangling bonds at Si and SiC under SiO₂, HSE06 was 0.58 eV off on average (28% of the gap). That failed our check, as it did no better between like cases than predicting no change. On Si its +1/0 levels were on average 0.31 eV too low (28%), and its 0/−1 levels 0.13 eV too high (12%). On SiC those of a C adatom over a second-layer C, which may not be the measured centre, were 2.01 eV too high (62%). On the hollow site, which was tried afterwards, its +1/0 level was 0.43 eV too low (13%), and its 0/−1 level 0.92 eV too high (28%). Against 46 measured levels of main-group defects in bulk crystals, placed in the middle of such stacks' channels, HSE06 gave a value for 43, and was 0.13 eV off on average (7% of the gap). That missed our marks, but beat predicting no change between like cases. Against 24 measured levels of transition metals placed likewise, HSE06 was 0.18 eV off on average (13% of the gap). That passed our check. Against 9 measured levels in insulators, which are less surely assigned, HSE06 gave a value for 7, and was 0.54 eV off on average (8% of the insulator's calculated gap), mostly too low. That missed our marks, but beat predicting no change between like cases. Against 36 measured valence offsets at insulators, HSE06 was 0.73 eV off on average (36% of their size), mostly too low. That missed our marks, but beat predicting no change between like cases. HSE06's isotropic hyperfine couplings were a median of 22% from 9 measured ones. That missed our marks, but beat predicting no change between like cases."], "members": [{"member": "3.2 Å into the 4H-SiC from interface 1, the Si face, (0001), of 4H-SiC under SiO₂ (at Si140, which was bonded to four C)", "HSE06": 7.11, "HISS": 7.8, "r²SCAN": 6.52}, {"member": "0.8 Å into the 4H-SiC from interface 1, the Si face, (0001), of 4H-SiC under SiO₂ (at Si168, which was bonded to three C and one O)", "note": "In HSE06's charge +2 the defect's rebonding has left Si194 short of a bond, about 5 Å away and 2.4 Å into the amorphous SiO₂ from interface 1, the Si face, (0001), of 4H-SiC under SiO₂. A carrier on such an atom counts as staying at the defect, but the place given and the model of the images don't follow it there. ", "HSE06": 7.66, "HISS": 8.54, "r²SCAN": 7.19}], "agreement": {"margin": 0.05, "all methods": {"on_each_member's_sign": {"agree": 2, "disagree": 0}, "on_each_pair's_order": {"agree": 1, "disagree": 0}}, "HISS against HSE06": {"on_each_member's_sign": {"agree": 2, "disagree": 0}, "on_each_pair's_order": {"agree": 1, "disagree": 0}, "mean_difference": 0.785, "mean_absolute_difference_as_percent_of_the_mean_size": 10.6, "mean_absolute_difference_in_changes_between_members_as_percent_of_their_mean_size": 34.5}, "r²SCAN against HSE06": {"on_each_member's_sign": {"agree": 2, "disagree": 0}, "on_each_pair's_order": {"agree": 1, "disagree": 0}, "mean_difference": -0.53, "mean_absolute_difference_as_percent_of_the_mean_size": 7.2, "mean_absolute_difference_in_changes_between_members_as_percent_of_their_mean_size": 21.8}}}]}